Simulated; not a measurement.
{"formula": "Ti4Pd3Au2", "space_group": "C2/m", "property": "altermagnetism and spin splitting", "method": {"name": "r²SCAN", "program": "dft", "known_error": "Its classing of a given order agreed with a second analysis for all 137 antiferromagnets in our tests, so it is as sure as the calculated order and structure."}, "notes": ["In the calculated order, spins are parallel out to 2.93 Å, and opposed in all of the Ti1–Ti2 pairs at 3.85 Å and in all of the Ti2–Ti2 pairs at 3.95 Å. An element's sites are numbered as they come in the structure. The real crystal's pattern can be another.", "The values leave out spin–orbit coupling.", "The remaining notes are on the crystal's structure and ground state.", "r²SCAN can give a metal moments that are too large, or that the real one lacks, and can choose the wrong order."], "structure": {"cell": {"a": 8.882, "b": 4.034, "c": 8.394, "beta": 107.64}, "sites": [["Ti", "4i", 0.0186, 0, 0.3426], ["Ti", "4i", 0.3382, 0, 0.118], ["Pd", "2a", 0, 0, 0], ["Pd", "4i", 0.3379, 0, 0.4423], ["Au", "4i", 0.3265, 0, 0.7852]], "relaxed_in": "r²SCAN", "starting_structure": "a calculated one from the Alexandria database"}, "values": {"is_altermagnet": false, "largest_spin_moment_within_a_sphere_μB": 0.75}, "ground_state": {"method": "r²SCAN", "program": "dft", "energy_above_hull_meV_per_atom": 49, "magnetic_order": "antiferromagnetic"}, "notes_on_the_results": {"notes": ["It isn't an altermagnet, since a translation takes one spin's atoms to the other's, which makes the two spins' bands the same at every k-point. None of the orders that were searched is one."]}}